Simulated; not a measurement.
{"formula": "Ba2TaO4", "space_group": "I4/mmm", "property": "orbital make-up of the electronic states", "method": {"name": "r²SCAN, with Löwdin's projections of the states", "program": "our DFT code", "known_error": "In our tests on 61 crystals, our DFT code and VASP agreed within 0.05 eV on a centre and 1 point on a share nine times in ten, but another choice of orbitals often changes a share by 10 to 60% of itself, and typically moves a centre by 0.1 eV, or by 0.3 for an early metal's d and 0.7 for a metal's p."}, "notes": ["Our DFT code projects the states on free atoms' orbitals, made orthogonal by Löwdin's method, and our own script averages over energy, so counts and shares are approximate.", "A shell's centre is the mean energy of the middle 80% of its filled states, over all its element's atoms, and its marks are the means around their 10% and 90% points. Its count includes its share of the bonds, so a formally empty shell has one too.", "What a shell has below the lowest energy that is counted, as in the 2s bands of N, O and F, is left out, so its count can be short.", "Energies are from the Fermi level, and states are counted down to −12 eV, or −17 for Ba 5p. A shell may have gaps between its marks, so its centre is a mean and needn't be a level. Weight in a distant band can pull a mark far out, and the centre too.", "Densities of states are of both spins, and are converged to about 5%, except beside narrow peaks and in dips. Those at the Fermi level are averaged over about 0.1 eV, so beside a steep edge they take in its tail.", "The rest of the states lies in shells that aren't named, such as most elements' outer s, or in no orbital, as between the atoms. Most metals' empty p shells aren't projected on, so their neighbours' counts and shares take in part of that weight.", "The empty d shell of Ba is projected on for the shares, and not for the counts.", "The d shell of Ba is wide enough to take in part of the neighbours' states, so its weight at the Fermi level can be too high.", "These states are calculated without spin–orbit coupling, which would split Ba 5p and Ta 5d."], "values": {"filled_shells": {"Ba 5p": {"electrons_per_atom": 5.9, "centre_eV": -14.8, "lower_mark_eV": -15.2, "upper_mark_eV": -13.7}, "Ta 5d": {"electrons_per_atom": 2.6, "centre_eV": -6.12, "lower_mark_eV": -8.6, "upper_mark_eV": -0.3}, "O 2p": {"electrons_per_atom": 5.1, "centre_eV": -6.06, "lower_mark_eV": -7.9, "upper_mark_eV": -4.8}}, "states_at_the_fermi_level_per_eV_per_atom": 0.29, "mean_states_per_eV_per_atom_in_ranges_from_the_fermi_level": {"−1.5 to 0 eV": 0.095, "−0.3 to 0 eV": 0.25, "0 to 0.3 eV": 0.38, "0 to 1.5 eV": 0.51}, "shares_at_the_fermi_level_percent": {"Ta 5d": 52, "Ba 5d": 35, "O 2p": 11, "the rest": 3}, "states_at_the_fermi_level_per_eV_per_atom_of_its_element": {"Ba 5d": 0.35, "Ta 5d": 1.04, "O 2p": 0.053}}, "structure": {"cell": {"a": 4.086, "c": 13.428}, "sites": [["Ba", "4e", 0, 0, 0.3507], ["Ta", "2a", 0, 0, 0], ["O", "4c", 0, 0.5, 0], ["O", "4e", 0, 0, 0.1507]], "relaxed_in": "r²SCAN", "starting_structure": "a calculated one from the Alexandria database"}, "ground_state": {"method": "r²SCAN", "program": "our DFT code", "energy_above_hull_meV_per_atom": 37, "magnetic_order": "none"}, "notes_on_the_results": {"notes": ["Within 1.5 eV of the Fermi level the density of states, per eV and atom and averaged over about 0.1 eV, is highest (0.74) at +0.80 eV. It stays above half of that from +0.18 to +1.23 eV. Unaveraged, it is under 0.002, as in a gap or a very light band, from about −4.44 to −1.39 eV."]}, "run_times": {"this_property": ["Our DFT code, r²SCAN single point with density of states, 2 runs (7 atoms, 9×9×9 k-mesh, 17×17×17 k-mesh for the density of states): 11 s each on 16 vCPUs (AMD EPYC).", "Of these, the runs added for the analysis of the shells (methods run: r²SCAN) used 2.9 vCPU-minutes.", "Of these, the runs added for the analysis of the Fermi level (methods run: r²SCAN) used 2.9 vCPU-minutes.", "A calculation may also rest on runs that weren't added for it."]}}